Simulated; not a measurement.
{"formula": "Ba4Ga4SnSe12", "space_group": "P-42_1c", "property": "a calculation that gave no result", "of": "relaxed structure and ground state", "method": {"name": "r²SCAN", "program": "ABINIT 10.8.3", "in_general": "The crystal is relaxed with density functional theory in ABINIT, a plane-wave PAW code, using r²SCAN, a meta-GGA functional, with spin. DFT starts from a learned potential's guess (PET-MAD or PET-OMat) where that lies near the starting structure, and from the starting structure too where the guess goes far. A few collinear magnetic orders are tried wherever a moment survives, and the relaxation keeps the starting symmetry unless such an order lowers it. All this is at 0 K, for perfectly ordered crystals, without zero-point energy, spin–orbit coupling, a Hubbard U or long-range dispersion forces. ABINIT's PAW files are the JTH set, which was made with PBE."}, "notes": ["Its times may leave out other runs that it had begun."], "structure": {"relaxed_in": null, "starting_structure": "a measured one from the Crystallography Open Database", "before_relaxation": {"space_group": "P-42_1c", "cell": {"a": 13.607, "c": 6.509}, "sites": [["Ba", "8e", 0.0213, 0.3015, 0.4539], ["Ga", "8e", 0.1412, 0.7594, 0.9468], ["Sn", "2a", 0, 0, 0], ["Se", "8e", 0.0125, 0.6402, 0.9571], ["Se", "8e", 0.0877, 0.899, 0.7508], ["Se", "8e", 0.1962, 0.793, 0.2931]]}}, "notes_on_the_results": {"notes": ["Our own script stopped ABINIT's run of band energies, because its log had been silent for 30 minutes. But ABINIT logs only the first k-point of such a run, so it was probably still working. That is listed as an error, though the stop was ours."]}, "run_times": {"this_calculation": ["The learned potential PET-MAD, first guess at the structure, which DFT may not use (42 atoms): 18 s on 4 vCPUs (AMD EPYC).", "ABINIT, r²SCAN single point, 2 runs (42 atoms): 20 min (24 k-points) and 21 min (4 k-points, spin-polarised, light settings) on 16 vCPUs (Intel Xeon).", "The learned potential PET-OMat, finite-difference Hessian to precondition DFT's relaxation (42 atoms): 11 s on 4 vCPUs (Intel Xeon).", "ABINIT, r²SCAN relaxation (42 atoms, 4 k-points, 3 steps): 39 min on 16 vCPUs (Intel Xeon).", "ABINIT, r²SCAN single point with band energies, unfinished, 2 runs (42 atoms): 47 min (8 k-points) and 54 min (24 k-points) on 16 vCPUs (AMD EPYC).", "Together these used 48 vCPU-hours."]}}